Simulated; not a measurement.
{"formula": "Cd4OF6", "space_group": "P4_2/nmc", "property": "effective masses", "method": {"name": "r²SCAN without spin–orbit coupling or phonons, as the bare bands' conductivity masses, averaged over each edge's carriers at 300 K", "program": "The DFT code and BoltzTraP2 26.3.1", "known_error": "We have no test on bands as narrow as its holes', whose masses depend strongly on the functional, and whose real carriers often hop as small polarons, while in our tests the electrons' masses of 12 semiconductors were 8% off HSE06's."}, "notes": ["A carrier's mass is the harmonic mean over directions.", "The distance to the next band is the least at one k-point, among the states within 0.1 eV of the edge.", "The remaining notes are on the crystal's structure and ground state.", "The gap of an oxide of Zn, Cd, In or tetravalent Sn in r²SCAN is often half the real one."], "caution": "The crystal's structure or ground state is in some doubt; see the notes after the results.", "values": {"electron_mass_mₑ": 0.38, "electron_masses_by_direction_mₑ": {"in the ab plane": 0.37, "along c": 0.39}, "electron_density_of_states_mass_mₑ": 0.37, "effective_density_of_conduction_states_at_300_K_per_cm3": 5.7e+18, "conduction_bottom_at": "Γ", "distance_to_the_next_conduction_band_eV": 3.2, "hole_mass_mₑ": 6.4, "hole_masses_by_direction_mₑ": {"in the ab plane": 4.5, "along c": 40}, "hole_density_of_states_mass_mₑ": 14, "effective_density_of_valence_states_at_300_K_per_cm3": 1.3e+21, "valence_top_at": "Z", "distance_to_the_next_valence_band_eV": 0.0}, "structure": {"origin_choice": 2, "cell": {"a": 7.508, "c": 5.411}, "sites": [["Cd", "8g", 0.25, 0.002, 0.053], ["O", "2a", 0.75, 0.25, 0.75], ["F", "4d", 0.25, 0.25, 0.3232], ["F", "8f", 0.5372, 0.4628, 0.25]], "relaxed_in": "r²SCAN", "starting_structure": "a measured one from the Crystallography Open Database"}, "ground_state": {"method": "r²SCAN", "program": "dft", "energy_above_hull_meV_per_atom": 0, "magnetic_order": "none"}, "notes_on_the_results": {"notes": ["Two bands meet at the valence top.", "The remaining notes are on the crystal's structure and ground state.", "Learned potentials relaxed some other structures of this formula and put them higher, and DFT didn't calculate them, so one may still be lower."]}, "run_times": {"this_property": ["r²SCAN single point with band energies, 2 runs (22 atoms, 45 k-points): 11 s (bands at 1 k-point) and 17 s (bands at 27 k-points) on 4 vCPUs (AMD EPYC).", "r²SCAN single point with band energies, 5 runs (22 atoms, 45 k-points): from 8 s (bands at 29 k-points) to 28 s (bands at 320 k-points) on 16 vCPUs (AMD EPYC), summing to 94 s.", "BoltzTraP2, band interpolation and Boltzmann transport (22 atoms, 7 bands, 364 irreducible k-points): 10 s on 4 vCPUs (AMD EPYC).", "Together these used 28 vCPU-minutes."]}}